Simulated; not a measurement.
{"formula": "La5Sb4As", "space_group": "I4/mmm", "property": "band gap", "method": {"name": "HSE06, without phonons or spin–orbit coupling, but for the values that name the coupling", "program": "dft", "known_error": "In our tests HSE06 closed several narrow gaps, of up to 0.3 eV, and an optical one of 0.75 eV. A zero can also be false where the real crystal has a lower symmetry."}, "caution": "The crystal's structure or ground state is in some doubt; see the notes after the results.", "values": {"band_gap_eV": 0.0, "band_gap_with_spin_orbit_eV": 0.0}, "structure": {"cell": {"a": 4.574, "c": 32.286}, "sites": [["La", "2a", 0, 0, 0], ["La", "4e", 0, 0, 0.1999], ["La", "4e", 0, 0, 0.404], ["Sb", "4e", 0, 0, 0.0992], ["Sb", "4e", 0, 0, 0.3014], ["As", "2b", 0, 0, 0.5]], "relaxed_in": "r²SCAN+rVV10", "starting_structure": "a calculated one from the Alexandria database"}, "ground_state": {"method": "r²SCAN+rVV10", "program": "dft", "energy_above_hull_meV_per_atom": 21, "band_gap_eV": 0.0, "band_gap_with_spin_orbit_eV": 0.0, "magnetic_order": "none"}, "notes_on_the_results": {"notes": ["The valence and conduction bands overlap, by at least 0.28 eV.", "When HSE06 is made self-consistent with spin–orbit coupling, any gap is still under 0.05 eV.", "The remaining notes are on the crystal's structure and ground state.", "The ground state's bands, in r²SCAN+rVV10, touch or overlap only slightly, and that functional can close a real gap."]}, "run_times": {"this_property": ["HSE06 single point with band energies (10 atoms, 49 k-points, bands at 3 k-points): 24 s on 16 vCPUs (AMD EPYC).", "HSE06+SOC single point with band energies (10 atoms, 49 k-points, bands at 3 k-points): 2.3 min on 32 vCPUs (AMD EPYC).", "Together these used 79 vCPU-minutes."]}}